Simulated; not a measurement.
{"subject": "A step of wet etching: the Si–Si bond of SiH(OH)₂–SiH₃, attacked in water by water, helped by H₃PO₄, with 3 further water molecules", "context": "The cluster is a free molecule that stands for one site of silicon, with no lattice to hold it. The etchant is met in hot phosphoric acid. Clusters and etchants are crossed systematically, so this needn't be a workable etch, and one step's rate isn't a film's etch rate.", "cluster_smiles": "O[SiH:1](O)[SiH3:2]", "etchant_smiles": "[OH2:3].OP(O)(O)=O", "numbered_atoms": "1 is the centre, 2 leaves it, and 3 or an atom like it attacks. Protons on N, O, S and halogens are free to move, so the names are of the starting forms.", "total_charge": 0, "method": {"search": "A learned potential (OrbMol-v2), with a correction for the solvent that we fitted to DFT, searched at random for the complexes, intermediates and saddles, with protons passing directly or by way of the other molecules. It kept only paths on which the named etchant breaks the named bond, though a water may bind the centre too, and which leave the cluster's other bonds whole. So an attack by another of the molecules, on another bond or on a capping group may be faster. Most of that search ran on a quicker network that we taught to copy the potential, which then refined the lowest. All structures are closed shells, so no path by way of radicals, or of the solid's own electrons and holes, was searched.", "structures_and_vibrations": "B3LYP-D4 in PySCF, in a C-PCM continuum of water with SMD's radii (but at least 2 Å for metals), then converged the lowest candidates, followed each saddle downhill to both its ends by relaxations in short steps, and gave the vibrations, by differences of its forces. Its basis is def2-SVP on H to F, and def2-TZVP on heavier atoms without the main groups' f functions, with diffuse functions on N, chalcogens and halogens. Every structure, vibration and energy here is from DFT or beyond. ", "energies": "Final energies are single points by PySCF, in the def2-TZVPD basis with density fitting, in SMD's continuum of water at 25 °C, with SMD18's radii for Br and I and at least 2 Å for each metal. Elements past Kr have def2's scalar-relativistic core potentials, and there is no other relativity, no spin–orbit coupling and no counterpoise correction. The second continuum is C-PCM, with 1.2 times the van der Waals radii (1.32 Å for H, and at least 2.4 Å for metals) and no surface tensions. The values in a vacuum are on the same structures. There most ions with two or more negative charges don't bind their last electrons, which only the basis holds in. CCSD(T) is a composite estimate of its basis limit in a vacuum, with ωB97M-V's solvation energy added: Hartree–Fock in quadruple zeta, MP2's correlation extrapolated from triple and quadruple zeta (both by PySCF), and Psi4's DLPNO-CCSD(T) less its local MP2 in triple zeta, with its normal cut-offs, but for a tight one on pairs and looser ones on triples. The bases are jun-cc-pV(n+d)Z for H, B to F and Al to Cl, cc-pwCVnZ for the d block, and aug-cc-pwCVnZ less its highest diffuse shell for the heavier p block, with core potentials from Cu on. The d block's outer cores and the heavier p block's d shells are correlated, and other cores are frozen. On 14 small reactions of ours, the local approximation was 0.014 eV (0.6% of their mean size) from canonical CCSD(T) on average, and at most 0.04 eV (3%), and bound every complex a little too weakly.", "charges_and_bond_orders": "Charges, Wiberg's bond orders (both in intrinsic atomic orbitals) and frontier levels are ωB97M-V's in SMD. Atoms are numbered by their lines in that point's own structure, and angles are in degrees.", "free_energies": "A free energy adds to each method's energy the zero-point and thermal terms of a rigid rotor and harmonic oscillator, with Grimme's free-rotor entropy for soft modes, at 1 mol/L. Each state is the lowest arrangement that was found for it, with no symmetry number or entropy of conformers, so values are for one bond. Changes of conformer and of hydrogen bonds, the moves of protons away from an intermediate's centre or within the reactants' and products' complexes, and a metal's uptake of water are all taken to be fast.", "barriers_and_rates": "The barrier is the largest rise in free energy along the path, from the separate reactants, their complex, or any intermediate that is reached before that rise's top. B3LYP-D4, with estimated thermal terms, judges which minima off the path are so reached. But where such a minimum seemed deep enough to raise the barrier, and its way in lay within about 30 kJ/mol of that top, ωB97M-V at 25 °C settles it for all methods. Every method's barrier is along the path that is lowest by ωB97M-V, which needn't be its own lowest. Rates are Eyring's, with no tunnelling or recrossing. The continuum is that of pure water at 25 °C at every temperature, which is a rough stand-in for a hot or concentrated bath, and its own entropy is counted in the energy. Bringing molecules together costs a gas's entropy here, so a barrier from the separate reactants probably grows too fast with temperature, by roughly 15 kJ/mol in 100 K, and these rates give no reliable activation energy."}, "known_errors": "These calculations missed their check against measurements, in every method. On 31 measured rates of molecules in water, ωB97M-V's barriers are 13 kJ/mol (17%) off on average, which is over a hundredfold in rate. It orders 49 of 53 clearly different pairs of molecules' rates rightly, but its differences are about as far off as the measured ones are large. Against 19 etch rates of Si, Ge and their compounds, each taken as one site's barrier, it's 27 kJ/mol (30%) off, and orders only 16 of 21 clear pairs rightly, so it doesn't predict selectivities. Its 22 activation energies are 30 kJ/mol (51%) too low on average. No molecule tested an oxidation, fluoride's attack on Si, or any bond of Si or Ge but Si–O, and nothing tested HfO₂, ZrO₂, a low-k film or any III–V compound but AlN. For Si–Si and Si–H bonds, ωB97M-V's barriers are 4 kJ/mol (5%) off on average against five etch rates of silicon, in baths with no oxidant. Water's own path also runs in such a bath, so a barrier above water's doesn't mean that this etchant slows the step. In our own tests, three new searches in place of the one, with an earlier and less thorough way of following them up, moved 102 barriers by 4 kJ/mol (6%) on average, 13 of them by over 10, and by at most 26. Converging and vibrating the structures again in a triple-zeta basis on every atom moved 21 smaller cases' barriers by 1.2 kJ/mol (1.4%) on average, and by at most 4. The forces leave out the grid's response. Adding it, on a finer grid, moved 34 structures' free energies by 0.3 kJ/mol on average (0.4% of a typical barrier), and by at most 3.", "separate_reactants": {"about": "The zero of every level is the cluster alone at 1 mol/L, and the etchant together with its waters at 1 mol/L, each in the continuum.", "cluster": {"centre": "Si2", "centre's_charge": 1.24, "centre's_neighbours": [{"atoms": "Si2–Si4", "group": "SiH₃, which leaves", "length_ang": 2.342, "bond_order": 0.96, "charge": 0.35}, {"atoms": "Si2–O1", "group": "OH", "length_ang": 1.658, "bond_order": 0.75, "charge": -0.92, "hydrogen_bonds_accepted": 0, "angle_from_the_leaving_atom": 106}, {"atoms": "Si2–O3", "group": "OH", "length_ang": 1.658, "bond_order": 0.75, "charge": -0.92, "hydrogen_bonds_accepted": 0, "angle_from_the_leaving_atom": 106}, {"atoms": "Si2–H6", "group": "H", "length_ang": 1.486, "bond_order": 0.87, "charge": -0.21, "angle_from_the_leaving_atom": 115}], "highest_filled_eV": -10.141, "lowest_empty_eV": 0.832}, "etchant_with_its_waters": {"molecules": "H₃PO₄ + 4 H₂O", "highest_filled_eV": -11.133}}, "mechanism": "direct: no adduct of the new group was found to lie on the path", "lowest_path_found": [{"point": "the reactants' complex", "molecules": "H₃PO₄ + Si₂H₆O₂ + 4 H₂O", "free_energy_at_25_C_kJ_per_mol": {"ωB97M-V": 22.5, "PBE0-D3(BJ)": 14.2, "r²SCAN-D4": 11.2, "LC-ωPBE-D3(BJ)": 23.4}, "energy_without_thermal_terms_by_ωB97M-V_kJ_per_mol": -45.2, "centre": "Si2", "centre's_charge": 1.22, "centre's_neighbours": [{"atoms": "Si2–Si4", "group": "SiH₃, which leaves", "length_ang": 2.353, "bond_order": 0.93, "charge": 0.31}, {"atoms": "Si2–O1", "group": "OH", "length_ang": 1.658, "bond_order": 0.74, "charge": -0.9, "hydrogen_bonds_accepted": 1, "angle_from_the_leaving_atom": 109}, {"atoms": "Si2–O3", "group": "OH", "length_ang": 1.658, "bond_order": 0.76, "charge": -0.9, "hydrogen_bonds_accepted": 1, "angle_from_the_leaving_atom": 110}, {"atoms": "Si2–H15", "group": "H", "length_ang": 1.48, "bond_order": 0.9, "charge": -0.17, "angle_from_the_leaving_atom": 114}]}, {"point": "saddle 1", "what": "Between the two ends of its descents, Si2–O12 forms, Si2–Si4 breaks, H14 moves from O1 to Si4 and H27 moves from O12 to O11.", "unstable_mode_per_cm": "131i", "that_mode_mostly_changes": ["Si2–Si4"], "free_energy_at_25_C_kJ_per_mol": {"ωB97M-V": 102.3, "PBE0-D3(BJ)": 96.7, "r²SCAN-D4": 94.0, "LC-ωPBE-D3(BJ)": 116.3}, "energy_without_thermal_terms_by_ωB97M-V_kJ_per_mol": 43.6, "centre": "Si2", "centre's_charge": 1.58, "centre's_neighbours": [{"atoms": "Si2–Si4", "group": "SiH₃, which leaves", "length_ang": 3.104, "bond_order": 0.31, "charge": -0.23}, {"atoms": "Si2–O1", "group": "OH", "length_ang": 1.659, "bond_order": 0.72, "charge": -0.87, "hydrogen_bonds_accepted": 1, "angle_from_the_leaving_atom": 84}, {"atoms": "Si2–O3", "group": "OH", "length_ang": 1.67, "bond_order": 0.68, "charge": -0.86, "hydrogen_bonds_accepted": 1, "angle_from_the_leaving_atom": 84}, {"atoms": "Si2–O12", "group": "OH", "length_ang": 1.691, "bond_order": 0.64, "charge": -0.86, "hydrogen_bonds_accepted": 1, "angle_from_the_leaving_atom": 176}, {"atoms": "Si2–H15", "group": "H", "length_ang": 1.469, "bond_order": 0.84, "charge": -0.2, "angle_from_the_leaving_atom": 73}], "other_changing_bonds": [{"atoms": "O11–H27", "length_ang": 1.023, "bond_order": 0.66}, {"atoms": "O12–H27", "length_ang": 1.547, "bond_order": 0.17}], "other_imaginary_modes_counted_as_real_per_cm": ["22i"]}, {"point": "the products' complex", "molecules": "H₃PO₄ + SiH₄O₃ + SiH₄ + 3 H₂O", "free_energy_at_25_C_kJ_per_mol": {"ωB97M-V": -95.4, "PBE0-D3(BJ)": -81.6, "r²SCAN-D4": -96.1, "LC-ωPBE-D3(BJ)": -85.1}, "energy_without_thermal_terms_by_ωB97M-V_kJ_per_mol": -144.6, "centre": "Si2", "centre's_charge": 1.68, "centre's_neighbours": [{"atoms": "Si2–Si4", "group": "SiH₄, which leaves", "length_ang": 4.132, "bond_order": 0, "charge": 0.58}, {"atoms": "Si2–O1", "group": "OH", "length_ang": 1.641, "bond_order": 0.75, "charge": -0.91, "hydrogen_bonds_accepted": 1}, {"atoms": "Si2–O3", "group": "OH", "length_ang": 1.623, "bond_order": 0.8, "charge": -0.93, "hydrogen_bonds_accepted": 0}, {"atoms": "Si2–O12", "group": "OH", "length_ang": 1.662, "bond_order": 0.7, "charge": -0.88, "hydrogen_bonds_accepted": 1}, {"atoms": "Si2–H15", "group": "H", "length_ang": 1.469, "bond_order": 0.85, "charge": -0.21}]}], "barrier": {"at_25_C_kJ_per_mol": {"ωB97M-V": 102.3, "PBE0-D3(BJ)": 96.7, "r²SCAN-D4": 94.0, "LC-ωPBE-D3(BJ)": 116.3, "ωB97M-V in C-PCM": 102.6}, "range_over_the_methods_kJ_per_mol": 22.3, "that_range_as_percent_of_ωB97M-V's_barrier": 22, "by_ωB97M-V_it_runs": "from the separate reactants to saddle 1", "its_parts_by_ωB97M-V_kJ_per_mol": {"energy_in_a_vacuum": 25.6, "the_continuum": 18.0, "zero_point_energy": 4.3, "thermal_enthalpy": -2.8, "minus_T_times_entropy": 57.3}, "the_same_rise_by_the_structures'_B3LYP-D4_kJ_per_mol": 107.2}, "rates": [{"celsius": 25, "barrier_by_ωB97M-V_kJ_per_mol": 102.3, "log10_of_the_rate_per_second_with_1_mol_per_L_of_etchant": {"ωB97M-V": -5.1, "PBE0-D3(BJ)": -4.1, "r²SCAN-D4": -3.7, "LC-ωPBE-D3(BJ)": -7.6, "ωB97M-V in C-PCM": -5.2}, "log10_of_the_dilute_rate_constant_from_the_separate_reactants_by_ωB97M-V_L_per_mol_s": -5.1}, {"celsius": 80, "barrier_by_ωB97M-V_kJ_per_mol": 113.5, "log10_of_the_rate_per_second_with_1_mol_per_L_of_etchant": {"ωB97M-V": -3.9, "PBE0-D3(BJ)": -3.1, "r²SCAN-D4": -2.7, "LC-ωPBE-D3(BJ)": -6.0, "ωB97M-V in C-PCM": -4.0}}, {"celsius": 160, "barrier_by_ωB97M-V_kJ_per_mol": 130.1, "log10_of_the_rate_per_second_with_1_mol_per_L_of_etchant": {"ωB97M-V": -2.7, "PBE0-D3(BJ)": -2.0, "r²SCAN-D4": -1.7, "LC-ωPBE-D3(BJ)": -4.4, "ωB97M-V in C-PCM": -2.8}}], "another_path": {"mechanism": "associative: the centre takes a new group, and the bond breaks afterwards", "points": ["the reactants' complex", {"point": "saddle 2", "what": "Between the two ends of its descents, Si2–O12 forms and H27 moves from O12 to O11.", "unstable_mode_per_cm": "152i", "that_mode_mostly_changes": ["O12–H27", "O11–H27"], "free_energy_at_25_C_kJ_per_mol": {"ωB97M-V": 90.2, "PBE0-D3(BJ)": 82.0, "r²SCAN-D4": 73.3, "LC-ωPBE-D3(BJ)": 89.5}, "energy_without_thermal_terms_by_ωB97M-V_kJ_per_mol": 21.1, "note": "By ωB97M-V, with the thermal terms, it lies under a neighbouring minimum, and so is no barrier from that side.", "centre": "Si2", "centre's_charge": 1.23, "centre's_neighbours": [{"atoms": "Si2–Si4", "group": "SiH₃, which leaves", "length_ang": 2.363, "bond_order": 0.9, "charge": 0.28}, {"atoms": "Si2–O1", "group": "OH", "length_ang": 1.703, "bond_order": 0.68, "charge": -0.88, "hydrogen_bonds_accepted": 1, "angle_from_the_leaving_atom": 122}, {"atoms": "Si2–O3", "group": "OH", "length_ang": 1.689, "bond_order": 0.69, "charge": -0.88, "hydrogen_bonds_accepted": 1, "angle_from_the_leaving_atom": 120}, {"atoms": "Si2–O12", "group": "OH", "length_ang": 1.981, "bond_order": 0.35, "charge": -0.78, "hydrogen_bonds_accepted": 2, "angle_from_the_leaving_atom": 89}, {"atoms": "Si2–H15", "group": "H", "length_ang": 1.532, "bond_order": 0.77, "charge": -0.28, "angle_from_the_leaving_atom": 93}], "other_changing_bonds": [{"atoms": "O11–H27", "length_ang": 1.109, "bond_order": 0.53}, {"atoms": "O12–H27", "length_ang": 1.343, "bond_order": 0.31}]}, {"point": "intermediate 1", "what": "an adduct", "molecules": "Si₂H₇O₃⁻ + H₃PO₄ + H₃O⁺ + 2 H₂O", "free_energy_at_25_C_kJ_per_mol": {"ωB97M-V": 91.6, "PBE0-D3(BJ)": 83.4, "r²SCAN-D4": 74.8, "LC-ωPBE-D3(BJ)": 91.1}, "energy_without_thermal_terms_by_ωB97M-V_kJ_per_mol": 21.1, "centre": "Si2", "centre's_charge": 1.23, "centre's_neighbours": [{"atoms": "Si2–Si4", "group": "SiH₃, which leaves", "length_ang": 2.366, "bond_order": 0.89, "charge": 0.28}, {"atoms": "Si2–O1", "group": "OH", "length_ang": 1.705, "bond_order": 0.67, "charge": -0.88, "hydrogen_bonds_accepted": 1, "angle_from_the_leaving_atom": 123}, {"atoms": "Si2–O3", "group": "OH", "length_ang": 1.693, "bond_order": 0.68, "charge": -0.88, "hydrogen_bonds_accepted": 1, "angle_from_the_leaving_atom": 119}, {"atoms": "Si2–O12", "group": "OH", "length_ang": 1.95, "bond_order": 0.37, "charge": -0.79, "hydrogen_bonds_accepted": 2, "angle_from_the_leaving_atom": 89}, {"atoms": "Si2–H15", "group": "H", "length_ang": 1.535, "bond_order": 0.77, "charge": -0.29, "angle_from_the_leaving_atom": 92}]}, {"point": "saddle 3", "what": "Between the two ends of its descents, Si2–Si4 breaks, H14 moves from O1 to Si4 and H29 moves from O13 to O1.", "unstable_mode_per_cm": "147i", "that_mode_mostly_changes": ["Si2–Si4"], "free_energy_at_25_C_kJ_per_mol": {"ωB97M-V": 105.3, "PBE0-D3(BJ)": 98.8, "r²SCAN-D4": 96.0, "LC-ωPBE-D3(BJ)": 117.9}, "energy_without_thermal_terms_by_ωB97M-V_kJ_per_mol": 45.3, "centre": "Si2", "centre's_charge": 1.56, "centre's_neighbours": [{"atoms": "Si2–Si4", "group": "SiH₃, which leaves", "length_ang": 3.039, "bond_order": 0.34, "charge": -0.21}, {"atoms": "Si2–O1", "group": "OH", "length_ang": 1.673, "bond_order": 0.68, "charge": -0.86, "hydrogen_bonds_accepted": 1, "angle_from_the_leaving_atom": 85}, {"atoms": "Si2–O3", "group": "OH", "length_ang": 1.673, "bond_order": 0.68, "charge": -0.85, "hydrogen_bonds_accepted": 1, "angle_from_the_leaving_atom": 86}, {"atoms": "Si2–O12", "group": "OH", "length_ang": 1.685, "bond_order": 0.65, "charge": -0.89, "hydrogen_bonds_accepted": 1, "angle_from_the_leaving_atom": 175}, {"atoms": "Si2–H15", "group": "H", "length_ang": 1.471, "bond_order": 0.83, "charge": -0.2, "angle_from_the_leaving_atom": 73}]}, "the products' complex"], "barrier_at_25_C_kJ_per_mol": {"ωB97M-V": 105.3, "PBE0-D3(BJ)": 98.8, "r²SCAN-D4": 96.0, "LC-ωPBE-D3(BJ)": 117.9, "ωB97M-V in C-PCM": 107.7}}, "net_reaction": {"about": "That bond's reaction with the neutral reagent, between separate molecules in the continuum with no explicit water, each at 1 mol/L but for water, which is pure. Against eight measured equilibria, ωB97M-V's net reactions are 28 kJ/mol (109%) too favourable for the four in which HF replaces a borate's OH, and 6 (47%) off on average for the rest.", "smiles": "O + O[SiH](O)[SiH3] >> O[SiH](O)O + [SiH4]", "free_energy_at_25_C_kJ_per_mol": {"ωB97M-V": -132.4, "PBE0-D3(BJ)": -112.4, "r²SCAN-D4": -127.3, "LC-ωPBE-D3(BJ)": -118.0, "CCSD(T)": -127.7}, "energy_without_thermal_terms_by_ωB97M-V_kJ_per_mol": -118.3}, "other_saddles_or_held_points": {"about": "These are the structures' own B3LYP-D4 energies, with no thermal terms, above the reactants' complex. None is on the paths above.", "list": [{"between": ["the reactants' complex", "an adduct"], "is_a_saddle": true, "energy_kJ_per_mol": 51.3, "changing_bonds_ang": ["Si–O 2.20"]}, {"between": ["the products' complex", "an intermediate with the bond broken and a new group on the centre"], "is_a_saddle": true, "energy_kJ_per_mol": 99.3, "changing_bonds_ang": ["Si–H 4.28"]}, {"between": ["the products' complex", "an adduct"], "is_a_saddle": true, "energy_kJ_per_mol": 114.2, "changing_bonds_ang": ["Si–Si 2.94", "O–H 1.04", "O–H 1.47"]}, {"between": ["the reactants' complex", "an intermediate with the bond broken and a new group on the centre"], "is_a_saddle": true, "energy_kJ_per_mol": 116.6, "changing_bonds_ang": ["Si–Si 3.08", "O–H 1.41", "O–H 1.40", "O–H 1.04", "O–H 1.07", "O–H 1.49", "O–H 1.07"]}]}, "starts_in_the_search": 8254, "series": ["Si–SiH₃, with H or OH on the centre, in which what changes is the number of OH groups on the centre", "SiH(OH)₂–SiH₃ with each etchant"], "structures_ang": {"the separate cluster": ["O -0.580 -1.739 -0.447", "Si -0.658 -0.163 0.062", "O -0.784 -0.036 1.710", "Si 1.394 0.815 -0.506", "H -1.400 -2.255 -0.507", "H -1.851 0.473 -0.554", "H -1.647 -0.178 2.130", "H 1.439 2.221 -0.027", "H 2.509 0.057 0.121", "H 1.578 0.806 -1.981"], "the reactants' complex": ["O 1.877 0.110 -0.485", "Si 2.103 0.595 1.085", "O 0.655 0.982 1.795", "Si 3.152 -1.130 2.293", "O -0.905 -1.226 1.798", "O -1.438 -1.570 -3.149", "P -1.411 -0.738 -1.802", "O -2.858 -0.812 -1.241", "O -1.188 0.772 -2.156", "O -0.355 -1.322 -0.924", "O -1.386 2.333 0.376", "O -3.108 0.284 1.027", "O 1.174 1.593 -2.637", "H 1.109 -0.498 -0.661", "H 2.889 1.847 1.021", "H 0.059 0.204 1.960", "H 3.361 -0.742 3.714", "H 2.306 -2.354 2.260", "H 4.474 -1.460 1.697", "H -0.705 -2.014 2.326", "H -0.720 -1.462 0.859", "H -2.064 -1.258 -3.827", "H -3.009 -0.352 -0.312", "H -0.234 1.073 -2.416", "H -0.610 1.967 0.854", "H -1.292 1.990 -0.531", "H -2.485 -0.289 1.526", "H -2.588 1.115 0.881", "H 1.621 1.126 -1.888", "H 1.575 1.237 -3.445"], "saddle 1": ["O 0.650 1.384 -1.105", "Si 1.502 1.398 0.319", "O 1.777 -0.078 1.051", "Si 3.903 0.596 -1.477", "O -2.029 1.185 -1.534", "O -2.342 -1.081 1.826", "P -1.205 -2.012 1.574", "O 0.134 -1.659 2.300", "O -1.620 -3.416 2.177", "O -0.830 -2.173 0.072", "O -2.239 1.330 1.035", "O 0.236 1.958 1.291", "O -2.539 -1.487 -1.670", "H 1.193 1.035 -1.834", "H 2.544 2.413 0.525", "H -2.408 -0.510 -1.755", "H 4.329 1.879 -2.176", "H 5.100 0.452 -0.547", "H 4.333 -0.396 -2.548", "H -1.047 1.310 -1.499", "H -2.382 1.877 -2.114", "H 2.459 -0.604 0.599", "H 0.753 -1.018 1.817", "H -0.959 -4.125 2.086", "H -2.316 0.356 1.362", "H -2.314 1.307 0.021", "H -1.266 1.603 1.198", "H 0.461 2.255 2.186", "H -2.335 -1.858 -2.543", "H -1.544 -1.923 -0.637"], "the products' complex": ["O -0.071 1.798 -0.750", "Si 0.727 1.777 0.684", "O 1.409 0.342 1.016", "Si 3.992 0.005 -1.125", "O -2.667 1.302 -0.818", "O -2.265 -1.129 0.566", "P -1.204 -2.119 -0.037", "O 0.142 -1.956 0.577", "O -1.795 -3.585 0.116", "O -1.277 -1.964 -1.581", "O -1.827 -0.028 2.808", "O -0.340 2.095 1.917", "O 0.171 -0.173 -2.643", "H -1.068 1.679 -0.756", "H 1.796 2.785 0.645", "H 1.083 -0.496 -2.722", "H 5.142 -0.140 -2.055", "H 4.446 -0.289 0.254", "H 2.931 -0.950 -1.526", "H -2.674 0.436 -0.358", "H -3.208 1.887 -0.266", "H 3.478 1.392 -1.211", "H 0.921 -0.509 0.845", "H -1.908 -3.884 1.036", "H -1.277 0.761 2.581", "H -1.280 -0.563 3.404", "H -2.059 -0.733 1.502", "H -0.855 2.918 1.898", "H -0.676 -1.234 -2.005", "H 0.211 0.574 -1.996"], "saddle 2": ["O -1.394 2.501 -0.643", "Si 0.108 1.714 -0.493", "O 0.319 0.268 -1.342", "Si 1.716 2.366 1.112", "O -3.368 0.805 -1.671", "O -0.514 -2.394 -0.361", "P 0.493 -2.596 0.720", "O 0.548 -1.400 1.730", "O 0.136 -3.895 1.544", "O 1.950 -2.849 0.212", "O -2.594 -0.836 0.182", "O -0.784 0.637 0.911", "O 2.823 -0.884 -1.198", "H -1.353 3.238 -1.272", "H 0.785 2.519 -1.607", "H 1.986 -0.373 -1.332", "H 2.991 1.646 0.808", "H 2.020 3.821 0.969", "H 1.417 2.117 2.552", "H -2.705 1.479 -1.387", "H -3.136 0.590 -2.589", "H -0.094 -0.556 -1.020", "H 0.025 -0.556 1.454", "H 0.751 -4.132 2.262", "H -1.997 -1.574 -0.128", "H -2.968 -0.353 -0.627", "H -1.838 -0.120 0.566", "H -1.067 1.185 1.660", "H 3.396 -0.296 -0.679", "H 2.350 -2.073 -0.333"], "intermediate 1": ["O -1.402 2.510 -0.629", "Si 0.099 1.717 -0.470", "O 0.315 0.278 -1.336", "Si 1.726 2.376 1.116", "O -3.336 0.787 -1.686", "O -0.552 -2.423 -0.342", "P 0.477 -2.602 0.723", "O 0.539 -1.396 1.719", "O 0.146 -3.896 1.566", "O 1.925 -2.850 0.191", "O -2.596 -0.848 0.169", "O -0.774 0.650 0.910", "O 2.804 -0.880 -1.202", "H -1.354 3.248 -1.257", "H 0.775 2.525 -1.585", "H 1.968 -0.365 -1.329", "H 2.995 1.648 0.804", "H 2.039 3.828 0.961", "H 1.446 2.139 2.562", "H -2.688 1.472 -1.389", "H -3.084 0.574 -2.598", "H -0.107 -0.543 -1.021", "H 0.021 -0.547 1.438", "H 0.783 -4.126 2.266", "H -1.986 -1.588 -0.127", "H -2.957 -0.361 -0.650", "H -1.875 -0.147 0.559", "H -1.051 1.192 1.665", "H 3.380 -0.301 -0.677", "H 2.324 -2.069 -0.350"], "saddle 3": ["O 0.955 1.032 -1.362", "Si 1.760 1.052 0.105", "O 1.884 -0.416 0.896", "Si 4.162 0.121 -1.508", "O -3.311 1.188 -1.412", "O -2.415 -0.918 2.007", "P -1.329 -1.933 1.573", "O 0.028 -1.594 2.285", "O -1.856 -3.237 2.298", "O -1.163 -2.098 0.097", "O -2.202 1.410 1.145", "O 0.484 1.717 0.982", "O -1.227 -0.354 -1.722", "H 1.548 0.698 -2.060", "H 2.843 2.022 0.335", "H -2.049 0.230 -1.638", "H 4.716 1.339 -2.232", "H 5.257 -0.033 -0.464", "H 4.617 -0.958 -2.480", "H -4.173 0.741 -1.458", "H -3.371 1.938 -2.027", "H 2.532 -1.029 0.512", "H 0.734 -1.137 1.722", "H -1.301 -4.028 2.184", "H -2.330 0.072 1.634", "H -2.618 1.442 0.256", "H -1.230 1.541 0.999", "H 0.696 2.016 1.878", "H -0.411 0.230 -1.585", "H -1.231 -1.054 -0.958"]}, "run_times": ["search by a learned potential (OrbMol-v2) plus a model of solvation (30 atoms): 900 s on 32 vCPUs (Intel Xeon).", "convergence of saddles, with the descents to their ends, by B3LYP-D4 in C-PCM water, in PySCF, 8 runs (30 atoms): 586 to 4,338 s each on 16 vCPUs (AMD EPYC, Intel Xeon).", "relaxation of the lowest candidates by B3LYP-D4 in C-PCM water, in PySCF, 4 runs (30 atoms): 44 to 1,044 s each on 16 vCPUs (AMD EPYC, Intel Xeon).", "vibrations by B3LYP-D4 in C-PCM water, in PySCF, 6 runs (30 atoms): 709 to 1,207 s each on 32 vCPUs (AMD EPYC, Intel Xeon).", "def2-TZVPD single points in PySCF, in four functionals in SMD water, and in ωB97M-V also in C-PCM and a vacuum, 12 runs (30 atoms): 753 to 1,476 s each on 8 vCPUs (AMD EPYC, Intel Xeon).", "search by a learned potential (OrbMol-v2) plus a model of solvation, 4 runs (3 to 10 atoms): 10 to 215 s each on 4 vCPUs (AMD EPYC).", "relaxation of the lowest candidates by B3LYP-D4 in C-PCM water, in PySCF, 4 runs (3 to 10 atoms): 15 to 112 s each on 4 vCPUs (AMD EPYC).", "vibrations by B3LYP-D4 in C-PCM water, in PySCF, 4 runs (3 to 10 atoms): 7 to 141 s each on 4 vCPUs (AMD EPYC).", "search by a learned potential (OrbMol-v2) plus a model of solvation (20 atoms): 636 s on 16 vCPUs (Intel Xeon).", "relaxation of the lowest candidates by B3LYP-D4 in C-PCM water, in PySCF (20 atoms): 182 s on 8 vCPUs (AMD EPYC).", "vibrations by B3LYP-D4 in C-PCM water, in PySCF (20 atoms): 343 s on 16 vCPUs (AMD EPYC).", "def2-TZVPD single points in PySCF, in four functionals in SMD water, and in ωB97M-V also in C-PCM and a vacuum, 5 runs (3 to 20 atoms): 18 to 464 s each on 4 vCPUs (AMD EPYC, Intel Xeon)."]}